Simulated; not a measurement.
{"formula": "CoC2O4·2H2O", "space_group": "C2/c", "property": "magnetic ground state among collinear orders", "method": {"name": "r²SCAN+U+rVV10 (U = 2.3 eV on Co)", "program": "dft", "known_error": "On oxides and halides with a U in our tests, it told rightly whether a magnet has a net moment or is an antiferromagnet in 158 of 184, missed measured ordered moments by 0.3 μB on average, and gave an order to 10 of 11 that really have none. Its competing phases and elements may have used one too. Put on one zero, their energies agreed within 0.13 meV per atom in nine of ten, but about one magnetic run in fifty ended in another state."}, "notes": ["The moments are spins alone, and a site's is that within a sphere whose radius is about 0.4 of its atom's shortest bond.", "In our tests on oxides, the gap in r²SCAN with a U missed measured ones by 0.5 eV on average, and was about as often too wide as too narrow."], "caution": "Some of these results are doubtful; see the notes after them.", "values": {"magnetic_order": "antiferromagnetic", "kind_of_order_is_decided_in_this_method": true, "net_moment_μB_per_formula_unit": 0.0, "site_moments_μB": {"Co": [2.64, -2.64]}, "list_of_orders": [{"order": "the ground state's order (spins opposed in half of the Co–Co pairs at 4.74 Å and all at 5.24 Å)", "energy_meV_per_magnetic_atom": -6.1}, {"order": "spins opposed in all of the Co–Co pairs at 4.74 Å and half at 5.24 Å", "energy_meV_per_magnetic_atom": -6.0}, {"order": "spins opposed in none of the Co–Co pairs at 4.74 Å and half at 5.24 Å", "energy_meV_per_magnetic_atom": -6.0}, {"order": "spins opposed in half of the Co–Co pairs at 4.74 Å and none at 5.24 Å", "energy_meV_per_magnetic_atom": -6.0}, {"order": "parallel spins", "energy_meV_per_magnetic_atom": 0}]}, "structure": {"cell": {"a": 11.061, "b": 5.441, "c": 9.382, "beta": 124.47}, "sites": [["Co", "4e", 0, 0.0605, 0.25], ["H", "8f", 0.1681, 0.1531, 0.1434], ["H", "8f", 0.2307, 0.3784, 0.6522], ["C", "8f", 0.0511, 0.4382, 0.8505], ["O", "8f", 0.0885, 0.3565, 0.4247], ["O", "8f", 0.0888, 0.2327, 0.9235], ["O", "8f", 0.1837, 0.0559, 0.2403]], "relaxed_in": "r²SCAN+U+rVV10 (U = 2.3 eV on Co)", "starting_structure": "a measured one from the Crystallography Open Database"}, "ground_state": {"method": "r²SCAN+U+rVV10", "program": "dft", "energy_above_hull_meV_per_atom": 41}, "notes_on_the_results": {"notes": ["By their coarse meshes of k-points, the list's energies can be several meV off.", "Its volume ends 6% smaller than in the measured structure from which it began. The calculation leaves out thermal and zero-point expansion.", "Spins are opposed in half of the Co–Co pairs at 4.74 Å and in all at 5.24 Å. The spins form (−1 1 1) layers 1.8 to 2.9 Å apart, two up and two down.", "This is the lowest state found from 11 collinear starts. The list's distances and energies, per Co, are from rougher runs with fewer k-points, on the structure relaxed from parallel spins. With the two compared states relaxed and with the full k-points, this state lies 6.1 meV per Co below parallel spins. The list leaves out further states, from −0.1 up.", "The electrons with a U may settle in several states, and this is the lowest that a search found in this cell. The orbitals with a U have less symmetry than the starting structure, and the atoms were free to follow."]}}